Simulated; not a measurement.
{"formula": "Y2O3", "space_group": "P2_1/m", "property": "relaxed structure and formation energy", "method": {"name": "r²SCAN", "program": "dft", "known_error": "On oxides and halides in our tests, it missed measured formation enthalpies by 0.07 eV per atom and volumes by 1% on average. Its competing phases and elements may have used any of our builds. Put on one zero, their energies agreed within 0.13 meV per atom in nine of ten, but about one magnetic run in fifty ended in another state."}, "notes": ["A learned potential took the relaxation's first steps, and DFT finished it. No distortion of lower symmetry was looked for, except any that an order of spins or orbitals brings, so the crystal may be unstable against one.", "The hull is built from a list of measured and predicted phases of these elements, in the same method. Most of those were relaxed by a learned potential and then loosely by DFT, which in a few left the potential's cell as it was.", "In our tests the cohesive energies of 22 transition metals missed by 0.4 eV per atom on average, and a compound carries its elements' errors in proportion.", "A label such as Y1 counts that element's sites, in the structure's order.", "The formation energy is relative to hcp Y (ferromagnetic in r²SCAN, unlike the real metal; the moments lower that metal by about 40 meV per Y atom) and O₂ molecules.", "The gap in r²SCAN is typically 20 to 30% too narrow, by our tests."], "values": {"formation_energy_eV_per_atom": -3.794, "energy_above_hull_meV_per_atom": 78, "cohesive_energy_eV_per_atom": 7.15, "band_gap_eV": 3.34, "gap_is_direct": true, "least_direct_gap_eV": 3.34, "density_g_per_cm3": 5.47, "volume_Å3_per_atom": 13.7, "magnetic_order": "none", "dimensions_of_bonding": 3, "is_polar": false, "nearest_neighbours_Å": {"Y–O": 2.19}, "neighbours": {"Y1": "8 O at 2.34 to 2.60 Å", "Y2 and Y3": "6 O at 2.19 to 2.37 Å [YO₆ octahedron, angles 80 to 101°]", "Y4": "7 O at 2.22 to 2.52 Å", "O1, O4 and O6": "5 Y at 2.26 to 2.60 Å", "O2 and O3": "4 Y at 2.19 to 2.34 Å", "O5": "4 Y (2 at 2.21, 1 at 2.23 and 1 at 2.46 Å)"}, "shortest_distances_of_other_pairs_Å": {"Y–Y": 3.27}, "lowest_mixture_of_other_formulas": [{"formula": "Y7O12", "space_group": "R-3", "share_of_atoms": 0.76, "formation_energy_eV_per_atom": -3.424, "structure_is_by_analogy": true}, {"formula": "YO", "space_group": "P6_3/mmc", "share_of_atoms": 0.24, "formation_energy_eV_per_atom": -2.989, "structure_is_from": "the Materials Project"}], "energy_above_that_mixture_meV_per_atom": -474}, "measured": ["Measured on Y2O3 (Ia-3): band gap 5.6 eV (approximate).", "Measured on Y2O3 (Ia-3): band gap 5.6 eV (approximate value).", "Measured on Y2O3 (cubic, Ia-3): band gap 5.6 eV.", "Measured on Y2O3 (Ia-3): band gap 5.8 eV.", "Measured on Y2O3 (Ia-3): cohesive energy 7.257 eV per atom (heats of formation).", "Measured on Y2O3 (Ia-3): cohesive energy 6.92 eV per atom.", "Measured on Y2O3 (Ia-3): density 5.01 g/cm³ (298 K).", "Measured on Y2O3 (cubic, Ia-3): density 5.031 g/cm³.", "Measured on Y2O3 (cubic, Mn2O3 type, Ia-3): density 5.01 g/cm³ (X-ray cell dimensions).", "Measured on Y2O3 (Ia-3): formation enthalpy -1906.7 kJ/mol.", "Measured on Y2O3 (Ia-3): formation enthalpy -1900 kJ/mol (298 K).", "Measured on Y2O3 (cubic, Ia-3): formation enthalpy -1905 kJ/mol, or -3.949 eV/atom (298 K).", "Measured on Y2O3 (Ia-3): volume 15.07 Å³/atom (298 K, diffraction).", "Measured on Y2O3 (Ia-3): volume 14.89 Å³/atom (diffraction)."], "structure": {"cell": {"a": 9.1, "b": 3.384, "c": 9.279, "beta": 106.45}, "sites": [["Y", "2e", 0.0488, 0.25, 0.1845], ["Y", "2e", 0.1666, 0.25, 0.5859], ["Y", "2e", 0.4385, 0.25, 0.3283], ["Y", "2e", 0.6809, 0.25, 0.0134], ["O", "2e", 0.1063, 0.25, 0.9535], ["O", "2e", 0.4065, 0.25, 0.5671], ["O", "2e", 0.4634, 0.25, 0.1004], ["O", "2e", 0.7372, 0.25, 0.7796], ["O", "2e", 0.8087, 0.25, 0.2566], ["O", "2e", 0.9216, 0.25, 0.597]], "relaxed_in": "r²SCAN", "before_relaxation": {"source": "a calculated one from the Materials Project", "space_group": "P2_1/m", "cell": {"a": 9.203, "b": 3.42, "c": 9.36, "beta": 106.59}, "sites": [["Y", "2e", 0.0485, 0.25, 0.184], ["Y", "2e", 0.1659, 0.25, 0.587], ["Y", "2e", 0.4391, 0.25, 0.3291], ["Y", "2e", 0.6803, 0.25, 0.0118], ["O", "2e", 0.1057, 0.25, 0.9545], ["O", "2e", 0.4055, 0.25, 0.5671], ["O", "2e", 0.4638, 0.25, 0.1005], ["O", "2e", 0.7356, 0.25, 0.7781], ["O", "2e", 0.81, 0.25, 0.2548], ["O", "2e", 0.921, 0.25, 0.5961]]}}, "notes_on_the_results": {"notes": ["Through its 6 to 8 O, each Y shares faces with 0 to 3 Y, edges with 7 to 8 Y, and corners with 5 to 7 Y.", "The crystal lies 78 meV per atom above another structure of this formula, a measured one (COD 1513300) in space group Ia-3. That structure has a formation energy of −3.871 eV per atom and 14.9 Å³ per atom, and is listed with 40 atoms in its primitive cell. On its own mesh of k-points, that structure's gap is 4.7 eV in r²SCAN.", "No moments survive from a start with parallel spins.", "The band gap is direct, at Γ."]}, "run_times": {"relaxation_and_ground_state": ["The learned potential PET-MAD, first guess at the structure, which DFT may not use (20 atoms): 11 s on 4 vCPUs (Intel Xeon).", "r²SCAN single point (20 atoms, 36 k-points, spin-polarised): 18 s on 4 vCPUs (Intel Xeon).", "r²SCAN single point (20 atoms, 144 k-points): 12 s on 16 vCPUs (Intel Xeon).", "r²SCAN relaxation (20 atoms, 36 k-points, 4 steps): 9 s on 16 vCPUs (Intel Xeon).", "r²SCAN single point with band energies (20 atoms, 36 k-points, bands at 92 k-points): 18 s on 16 vCPUs (Intel Xeon).", "r²SCAN single point with band energies (20 atoms, 36 k-points, bands at 5 k-points): 14 s on 4 vCPUs (Intel Xeon).", "Together these used 13 vCPU-minutes."]}}